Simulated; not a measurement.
{"compound": "Cu2(C8H17N2O)2", "formula": "C16H34Cu2N4O2", "g_per_mol": 441.6, "ligands_with_charges_guessed_from_their_bond_lengths": {"C8H17N2O": "COC(=NC(C)C)[N-]C(C)C, bound by 2 N to 2 metal atoms"}, "crystal": "The start is a measured structure (at 150 K, Willcocks et al., 2013, doi:10.1039/c3dt00104k; COD 7022569). As it's used here, it's in P-1 and is made of molecules, with 4 C16H34Cu2N4O2 in a primitive cell.", "method": "Plane-wave PAW DFT in VASP 6.6.1, at 520 eV, without spin–orbit coupling. rev-vdW-DF2 relaxed the crystal, with its cell and in its starting symmetry unless a mode at Γ proved clearly unstable, and the free molecule. r²SCAN-D4, r²SCAN+rVV10 and, in all but the dearest crystals, PBE0-D4 are single points on those structures. The compound is taken to stay this crystal and to evaporate whole: melting, other crystal forms, the loss of a ligand and decomposition weren't calculated, so a value doesn't show that it can be sublimed. Each molecule is in a cube that keeps it over 9 Å from its images, with a dipole correction. The crystal's k-mesh is 2×2×1 for its energies, in a primitive cell of 10.4×11.7×17.9 Å, and repeats over at least 10.5 Å for its relaxation. PBE0's exact exchange is cut off at 7 Å in both phases. No other size of molecule was tried in the vapour. Its vibrations weren't calculated, so it has no vapour pressure, and the crystal's stability is untested.", "known_errors": ["In a check against measurements, rev-vdW-DF2 met our marks for enthalpies and temperatures, but missed our mark for changes between like compounds. They're mostly halides, carbonyls, cyclopentadienyls and β-diketonates, with no amide or alkoxide. Some vibrations, single points and gases' shapes were redone after its first scores.", "On 69 measured crystals the enthalpy's mean error was 13% in rev-vdW-DF2, 13% in r²SCAN-D4, 19% in r²SCAN+rVV10 and 11% in PBE0-D4, with biases of +8%, +3%, +17% and +3%. Part of that is the measurements', as two of one compound differ by 13% on average, in the 39 that have several. In rev-vdW-DF2 the change between 92 like pairs was off by 14 kJ/mol (81% of its mean size), with the right sign in 40 of the 53 changes of 10 kJ/mol or more.", "On 29, the kelvins at which a measured pressure is reached were off by 8%, 12%, 8% and 12%, in that order of methods, and the pressures by a mean 1.0, 1.6, 1.0 and 1.7 powers of ten. For the 16 metal-organics, hypothetical packings included, log10 of the calculated pressure over the measured one averaged +1.2, +1.9, +0.1 and +2.4, and 9 M(acac)3's entropies of sublimation were 12 to 20% too high, which r²SCAN+rVV10's high enthalpies offset.", "Hypothetical packings were off by 24% in 25 enthalpies and 15% in 6 temperatures, in rev-vdW-DF2. The worst temperature, ZrBr4's, was off by -44%.", "A second DFT program, our DFT code, repeated 44 early crystals' static energies on the same structures. It differed by a mean 1.5% in r²SCAN+rVV10, but was always lower in rev-vdW-DF2: by 4 to 7% for compounds with carbon, and by up to 18% for halides.", "In small crystals, 680 eV (six tested) or finer grids (five) moved the static energies by 0.6% at most. Another 3 Å on the least vacuum and the mesh's least repeat (eleven) moved them by up to 0.3%, or 2% in SbI3. A larger cell for the vibrations moved six crystals' entropies by up to 1.6%, and their lowest optical modes by up to 7%, but in 39 whose first cell had forces of over 0.04 eV/Å it moved the entropy by up to 6%, and in 17 of those a low mode by 10 to 58%. ", "For a random 30 early molecules of over 35 atoms, a longer search of the gas's shapes, from another seed, gained at most 0.6 kJ/mol (0.3% of the static energy). "], "spin": {"net_unpaired_electrons": "0", "about": "No other spin of the crystal's own molecule was calculated. The monomer's spin was chosen separately."}, "sublimation": [{"change": "Cu2(C8H17N2O)2, crystal → Cu2(C8H17N2O)2, gas", "static_energy_kJ_per_mol": {"rev-vdW-DF2": 143.1, "r²SCAN-D4": 134.4, "r²SCAN+rVV10": 152.0, "PBE0-D4": 127.6, "range": "24.4 kJ/mol, 18% of their mean size"}, "enthalpy_at_298_K_kJ_per_mol_guessed_as_2RT_less": {"rev-vdW-DF2": 138.1, "r²SCAN-D4": 129.4, "r²SCAN+rVV10": 147.1, "PBE0-D4": 122.6, "range": "24.5 kJ/mol, 18% of their mean size"}}, {"change": "1/2 Cu2(C8H17N2O)2, crystal → CuC8H17N2O (the monomer), gas", "static_energy_kJ_per_mol": {"rev-vdW-DF2": 299.5, "r²SCAN-D4": 313.3, "r²SCAN+rVV10": 324.0, "PBE0-D4": 287.6, "range": "36.4 kJ/mol, 12% of their mean size"}, "enthalpy_at_298_K_kJ_per_mol_guessed_as_2RT_less": {"rev-vdW-DF2": 294.5, "r²SCAN-D4": 308.4, "r²SCAN+rVV10": 319.1, "PBE0-D4": 282.6, "range": "36.5 kJ/mol, 12% of their mean size"}}], "parts_of_the_first_static_energy_kJ_per_mol": {"parting_the_rigid_molecules_in_rev-vdW-DF2": 151.5, "their_relaxing_in_the_gas_in_rev-vdW-DF2": -8.4, "the_D4_term_of_r²SCAN-D4": 88.6, "the_D4_term_of_PBE0-D4": 143.0}, "in_rev-vdW-DF2": {"mean_bonds_Å": {"measured": {"Cu–N": 1.876, "Cu to Cu (bridged, and perhaps no bond)": 2.469}, "relaxed_crystal": {"Cu–N": 1.873, "Cu to Cu (bridged, and perhaps no bond)": 2.459}, "gas": {"Cu–N": 1.871, "Cu to Cu (bridged, and perhaps no bond)": 2.445}}, "crystal": {"density_g_per_cm3": 1.438, "short_contacts_between_molecules_Å": {"O···H": 2.34, "C···H": 2.75, "H···H": 2.23, "Cu···C": 3.43}, "space_group": "P-1", "hall_symbol": "-P 1", "cell_Å_and_degrees": [10.382, 11.747, 17.893, 108.248, 99.099, 91.658], "fractional_sites": "Cu 0.4261 0.2600 0.5296; Cu 0.6331 0.2343 0.4787; Cu 0.8623 0.2717 0.0336; Cu 0.0602 0.2399 0.9722; O 0.3754 0.3441 0.3234; O 0.6790 0.1472 0.6841; O 0.1472 0.5328 0.1705; O 0.7843 0.9685 0.8395; N 0.3598 0.3134 0.4442; N 0.5502 0.2692 0.3884; N 0.5015 0.2059 0.6130; N 0.7065 0.2038 0.5726; N 0.9605 0.3967 0.1179; N 0.1379 0.3835 0.0488; N 0.7761 0.1410 0.9480; N 0.9722 0.0984 0.8981; C 0.4304 0.3082 0.3875; C 0.6277 0.1864 0.6210; C 0.4120 0.4693 0.3351; C 0.7035 0.0210 0.6588; C 0.2114 0.4400 0.5212; C 0.1247 0.2496 0.4078; C 0.5450 0.1195 0.2548; C 0.7540 0.2379 0.3348; C 0.3785 0.2906 0.7216; C 0.2989 0.0939 0.6125; C 0.9173 0.1266 0.5394; C 0.9014 0.3459 0.6102; C 0.2281 0.3569 0.4390; C 0.6061 0.2406 0.3144; C 0.4183 0.1753 0.6646; C 0.8496 0.2172 0.5989; C 0.0788 0.4350 0.1102; C 0.8462 0.0725 0.8974; C 0.1025 0.6473 0.1679; C 0.7773 0.8672 0.8690; C 0.0039 0.3626 0.2484; C 0.7807 0.4114 0.1948; C 0.3775 0.4080 0.0954; C 0.2805 0.4040 0.9561; C 0.5753 0.1977 0.8793; C 0.5756 0.1492 0.0067; C 0.0698 0.0690 0.7771; C 0.1705 0.9903 0.8872; C 0.9279 0.4325 0.1991; C 0.2628 0.4414 0.0434; C 0.6319 0.1208 0.9297; C 0.0432 0.0157 0.8417; H 0.3958 0.5273 0.3942; H 0.3493 0.4934 0.2878; H 0.5159 0.4826 0.3307; H 0.7309 0.9976 0.7137; H 0.7834 0.0054 0.6239; H 0.6143 0.9654 0.6221; H 0.2207 0.3908 0.5651; H 0.1136 0.4746 0.5183; H 0.2864 0.5167 0.5428; H 0.1329 0.1940 0.3467; H 0.0252 0.2799 0.4070; H 0.1380 0.1929 0.4469; H 0.5722 0.0460 0.2789; H 0.5802 0.1021 0.1975; H 0.4377 0.1172 0.2430; H 0.8008 0.3251 0.3757; H 0.7976 0.2154 0.2803; H 0.7771 0.1688 0.3638; H 0.4652 0.3479 0.7600; H 0.3153 0.2694 0.7605; H 0.3236 0.3428 0.6874; H 0.2438 0.1396 0.5737; H 0.2326 0.0719 0.6494; H 0.3283 0.0094 0.5734; H 0.8830 0.0335 0.5316; H 0.8981 0.1396 0.4803; H 0.0239 0.1383 0.5605; H 0.8781 0.3655 0.5532; H 0.0088 0.3582 0.6294; H 0.8566 0.4113 0.6554; H 0.2162 0.4084 0.3968; H 0.5861 0.3106 0.2857; H 0.4744 0.1269 0.7008; H 0.8720 0.2021 0.6572; H 0.0994 0.6547 0.1076; H 0.1738 0.7168 0.2114; H 0.0040 0.6585 0.1836; H 0.8760 0.8494 0.8940; H 0.7334 0.7896 0.8174; H 0.7159 0.8846 0.9158; H 0.9755 0.2654 0.2204; H 0.9831 0.3902 0.3097; H 0.1102 0.3774 0.2517; H 0.7249 0.4609 0.1593; H 0.7566 0.4415 0.2554; H 0.7482 0.3148 0.1674; H 0.3666 0.4390 0.1586; H 0.4713 0.4491 0.0903; H 0.3818 0.3096 0.0761; H 0.2849 0.3056 0.9321; H 0.3728 0.4473 0.9509; H 0.1990 0.4305 0.9194; H 0.5977 0.2942 0.9137; H 0.4679 0.1798 0.8626; H 0.6170 0.1791 0.8242; H 0.4679 0.1334 0.9925; H 0.6007 0.2444 0.0431; H 0.6130 0.0928 0.0428; H 0.1212 0.0064 0.7341; H 0.1315 0.1548 0.8044; H 0.9777 0.0865 0.7441; H 0.2247 0.9282 0.8458; H 0.1515 0.9500 0.9327; H 0.2340 0.0747 0.9177; H 0.9560 0.5293 0.2295; H 0.2595 0.5401 0.0647; H 0.6032 0.0257 0.8944; H 0.9823 0.9302 0.8118"}, "gas": {"Cu2(C8H17N2O)2": {"search": "The learned potential OrbMol-v2 relaxed 40 shaken starts, with any groups turned, and no other isomer tried. DFT relaxed the shape that it has in the crystal's start, and the potential's lowest. The first ended lower, by 3.0 kJ/mol.", "ligand_atoms_at_bonding_distance": "Cu has 2 N (×2)", "dipole_D": 1.07, "structure_Å": "Cu 0.048 0.874 -0.865; Cu -0.047 -0.863 0.854; O 3.076 1.602 1.711; O -3.072 -1.525 -1.786; N 1.349 1.722 0.176; N 1.572 -0.197 1.515; N -1.260 -0.087 -1.795; N -1.661 -1.428 0.094; C 1.960 1.020 1.125; C -1.959 -1.007 -1.138; C 2.909 1.960 3.095; C -2.961 -2.913 -2.151; C 0.462 3.938 -0.381; C 2.760 3.232 -1.162; C 3.006 -2.159 1.169; C 1.878 -1.759 3.391; C -2.511 1.340 -3.364; C -0.223 0.440 -3.953; C -2.153 -3.298 1.615; C -3.180 -1.021 1.979; C 1.716 3.131 -0.046; C 2.528 -1.104 2.173; C -1.536 0.168 -3.219; C -2.699 -2.040 0.939; H 2.133 2.737 3.197; H 3.876 2.357 3.426; H 2.631 1.092 3.712; H -3.922 -3.187 -2.604; H -2.765 -3.552 -1.277; H -2.150 -3.051 -2.886; H -0.006 3.560 -1.307; H 0.714 4.999 -0.534; H -0.282 3.866 0.427; H 3.668 2.676 -0.891; H 3.034 4.283 -1.351; H 2.356 2.805 -2.095; H 2.149 -2.746 0.799; H 3.727 -2.849 1.636; H 3.489 -1.680 0.304; H 1.526 -1.005 4.112; H 2.587 -2.430 3.901; H 1.004 -2.356 3.078; H -3.462 1.114 -2.860; H -2.716 1.552 -4.425; H -2.081 2.245 -2.904; H 0.272 1.335 -3.539; H -0.409 0.615 -5.024; H 0.470 -0.408 -3.850; H -1.800 -4.030 0.873; H -1.298 -3.038 2.262; H -2.924 -3.774 2.240; H -2.336 -0.704 2.616; H -3.961 -1.454 2.623; H -3.588 -0.126 1.485; H 2.159 3.542 0.876; H 3.412 -0.532 2.500; H -2.005 -0.726 -3.665; H -3.567 -2.314 0.316"}, "CuC8H17N2O (the monomer)": {"search": "The learned potential OrbMol-v2 relaxed 64 shaken starts, with its groups turned and its ligands swung about the metal. DFT relaxed the shape that it has in the crystal's start, and the potential's lowest. The second ended lower, by 1.3 kJ/mol.", "net_unpaired_electrons": 0, "ligand_atoms_at_bonding_distance": "Cu has 2 N", "dipole_D": 1.17, "structure_Å": "Cu -0.540 0.514 1.469; O 0.811 -0.719 -1.752; N 0.531 -0.873 0.537; N -0.478 0.890 -0.502; C 0.278 -0.215 -0.592; C 1.145 0.193 -2.812; C 2.972 -1.036 0.832; C 1.390 -2.727 1.843; C -2.371 0.194 -1.952; C -2.207 2.513 -0.968; C 1.653 -1.798 0.662; C -1.427 1.324 -1.526; H 2.015 -0.242 -3.321; H 1.401 1.183 -2.406; H 0.313 0.285 -3.527; H 2.930 -0.408 1.737; H 3.823 -1.730 0.929; H 3.160 -0.381 -0.033; H 1.303 -2.140 2.773; H 2.210 -3.451 1.965; H 0.450 -3.280 1.701; H -1.816 -0.662 -2.365; H -3.084 0.544 -2.716; H -2.944 -0.162 -1.080; H -2.910 2.909 -1.717; H -1.520 3.318 -0.666; H -2.779 2.199 -0.079; H 1.715 -2.407 -0.259; H -0.889 1.688 -2.425"}}}, "run_times": ["r²SCAN single point on a molecule, to choose its spin, in VASP, 3 runs (29 to 58 atoms): 54 to 77 s each on 16 vCPUs (Intel Xeon).", "rev-vdW-DF2 relaxation of a crystal and its cell in VASP (232 atoms): 1,962 s on 32 vCPUs (AMD EPYC).", "single points on a crystal, up to r²SCAN+rVV10, in VASP (232 atoms): 1,912 s on 32 vCPUs (AMD EPYC).", "single points on a crystal, up to PBE0, in VASP (232 atoms): 15,403 s on 32 vCPUs (AMD EPYC).", "rev-vdW-DF2 single point on a molecule in its crystal's shape, in VASP, 2 runs (58 atoms): 151 to 187 s each on 16 vCPUs (AMD EPYC, Intel Xeon).", "a search of a molecule's shapes, with the learned potential OrbMol-v2, 4 runs (29 to 58 atoms): 40 to 246 s each on 8 vCPUs (AMD EPYC, Intel Xeon).", "rev-vdW-DF2 relaxation of a molecule in VASP, 4 runs (29 to 58 atoms): 414 to 2,291 s each on 16 vCPUs (AMD EPYC, Intel Xeon).", "single points on a molecule, up to r²SCAN+rVV10, in VASP, 2 runs (29 to 58 atoms): 265 to 948 s each on 16 vCPUs (AMD EPYC).", "single points on a molecule, up to PBE0, in VASP, 2 runs (29 to 58 atoms): 174 to 643 s each on 16 vCPUs (AMD EPYC)."]}